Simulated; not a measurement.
{"formula": "Ca4PNSe", "space_group": "Cmcm", "property": "dielectric response", "method": {"name": "r²SCAN perturbation theory, at 0 K", "program": "dft", "known_error": "In our tests against measurements, in r²SCAN, electronic permittivities of main-group and closed-shell compounds were typically 4% too high (65 crystals)."}, "notes": ["In our tests on crystals that have gaps under 1.5 eV and no Pb or Bi, the electronic permittivity was up to 40% off.", "The indices and the reflectance, at normal incidence, hold well below the gap and above the vibrations, and the polarisability is by Clausius and Mossotti's relation. A single permittivity is a mean over directions, and the single index and the reflectance follow from the mean electronic permittivity. The principal indices are listed lowest first, and the birefringence is their spread.", "Tensors have x along a and y in the plane of a and b, and a Born tensor is that of the atom at its site's listed position, with a row for each direction of the field. An element's sites are numbered in the structure's order.", "The listed frequencies are harmonic, at Γ and transverse, with each degenerate set given once, and a negative one is imaginary. Stability away from Γ wasn't calculated.", "The remaining notes are on the crystal's structure and ground state.", "The gap in r²SCAN is typically 20 to 30% too narrow, by our tests."], "caution": "Some of these results are doubtful; see the notes after them.", "values": {"static_permittivity": null, "electronic_permittivity": 6.37, "ionic_permittivity": null, "refractive_index": 2.52, "principal_refractive_indices": [2.468, 2.551, 2.552], "birefringence": 0.084, "reflectance_below_the_gap": 0.187, "electronic_polarisability_Å3_per_formula_unit": 24.4, "static_permittivity_tensor": null, "electronic_permittivity_tensor": [[6.51, 0, 0], [0, 6.09, 0], [0, 0, 6.51]], "born_charges_e": [{"site": "Ca1", "mean": 2.38, "tensor": [[2.03, 0, 0], [0, 2.69, 0], [0, 0, 2.43]]}, {"site": "Ca2", "mean": 2.44, "tensor": [[2.55, 0, 0], [0, 2.59, 0], [0, 0, 2.16]]}, {"site": "Ca3", "mean": 2.3, "tensor": [[2.52, 0.14, 0.04], [0.13, 1.86, 0.12], [0.03, 0.16, 2.52]]}, {"site": "P", "mean": -3.04, "tensor": [[-3.02, 0, 0], [0, -3.0, 0], [0, 0, -3.09]]}, {"site": "N", "mean": -3.88, "tensor": [[-4.02, 0, 0], [0, -3.59, 0], [0, 0, -4.02]]}, {"site": "Se", "mean": -2.51, "tensor": [[-2.58, 0, 0], [0, -2.41, 0], [0, 0, -2.53]]}], "infrared_active_frequencies_cm-1": [-30, 43, 87, 91, 126, 135, 144, 158, 164, 186, 191, 200, 233, 244, 259, 265, 265, 356, 394, 455, 456], "permittivity_that_each_adds": null, "other_optical_frequencies_cm-1": [48, 84, 95, 97, 106, 127, 130, 133, 142, 164, 184, 195, 223, 255, 259, 334, 531, 533], "highest_polar_longitudinal_frequency_cm-1": 526}, "structure": {"cell": {"a": 6.533, "b": 14.912, "c": 6.539}, "sites": [["Ca", "4c", 0, 0.0811, 0.25], ["Ca", "4c", 0, 0.4107, 0.25], ["Ca", "8d", 0.25, 0.25, 0], ["P", "4c", 0, 0.8876, 0.25], ["N", "4c", 0, 0.2516, 0.25], ["Se", "4c", 0, 0.6082, 0.25]], "relaxed_in": "r²SCAN", "starting_structure": "a calculated one from the Alexandria database"}, "ground_state": {"method": "r²SCAN", "program": "dft", "energy_above_hull_meV_per_atom": 35, "magnetic_order": "none"}, "notes_on_the_results": {"notes": ["The least direct gap is only 1.40 eV in r²SCAN, whose gaps are usually too narrow, so the electronic permittivity and the figures that grow with it may be too large. In our tests r²SCAN's ε∞ was 7% above measurement in GaAs, but 29% in Cu₂O, whose band edge has d states.", "The static permittivity is too unsure to count as a result. A vibration at Γ is imaginary, at 30i cm⁻¹, so in r²SCAN the crystal would distort, unless zero-point motion or heat holds it. The ions' response holds only at a minimum. Moving the atoms along the vibration at 30i cm⁻¹ would lower the space group to Cmc2_1. From the electrons and the real vibrations alone, the static permittivity would be 40.3 along a, 16.3 along b and 29.2 along c, with a mean of 28.6. That leaves out a polar vibration that came out imaginary or at zero, so a real crystal's value may be far higher for a field along that vibration's dipole.", "The lowest optical vibration's kinetic energy is 92% Ca, and the highest one's 99% N.", "By site, the lowest vibration's kinetic energy is 46% Ca1, 23% Ca2 and 23% Ca3.", "The structure's symmetry forbids piezoelectricity."]}, "run_times": {"this_property": ["r²SCAN DFPT Γ-point phonons, permittivity and Born charges with their ground state (14 atoms, 90 k-points, further k-points of its own for the field's response): 54 s on 16 vCPUs (AMD EPYC).", "r²SCAN DFPT Γ-point phonons with their ground state (14 atoms, 288 k-points): 46 s on 16 vCPUs (AMD EPYC).", "Together these used 27 vCPU-minutes."]}}